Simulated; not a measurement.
{"defect": "Zn in place of Si", "place": "0.9 Å into the amorphous SiO₂ from interface 2, amorphous InGaZnO₄ over amorphous SiO₂", "stack": "amorphous SiO₂ on amorphous InGaZnO₄ (model 2)", "series": ["Zn on the Si site of amorphous SiO₂ in a stack of amorphous SiO₂ on amorphous InGaZnO₄ (model 2), by its depth at interface 2, amorphous InGaZnO₄ over amorphous SiO₂"], "model": "The clean cell has 245 atoms and is 11.0 × 11.0 Å in the plane. It repeats 14 Å of amorphous InGaZnO₄ and 13 Å of amorphous SiO₂, with no vacuum. The periodic stack has 14 Å of amorphous InGaZnO₄ and 13 Å of amorphous SiO₂, with two abrupt interfaces and no hydrogen. Both glasses were melted and quenched together, with walls to keep their cations from mixing, on the learned potential NEP89, and then annealed on the learned potential PET-MAD, while a restraint kept the layers from polarising along the normal. This one was chosen from 8 that r²SCAN relaxed, by their energies, gaps, built-in fields and odd coordinations. r²SCAN aged it by keeping whichever of 280 local disturbances lowered it, and relaxed its atoms and its period at a fixed area. It is one model of many possible local structures.", "method": "Plane-wave PAW DFT in our DFT code, with waves that fade out about a cutoff of 510 eV and end at 561, the one k-point (¼, ¼, ¼) and 0.01 eV of Gaussian smearing. The meta-GGA r²SCAN and the screened hybrid HSE06 each relaxed all the atoms, at a fixed lattice. The learned potential PET-MAD, which knows no charge, relaxed 52 starts near this site and proposed 23 forms. Rough neutral single points, and then the relaxed states' orbitals, suggested which charges could be stable with the Fermi level between about -0.7 and 4.2 eV on HSE06's scale below. No charge past ±4 was tried, nor past ±2 in a cell that differs from the clean one only by an O atom or an added H. r²SCAN relaxed the likeliest forms, and some that were built by rule, with the charge 0, −1 or −2. In each charge that it held, it also relaxed any new form among the lowest two that another learned potential found from those forms and 32 or more distortions. That search had two rounds, whose starts and forms are counted together, repeats included. The second had more and other distortions, and handed up to twice as many forms to r²SCAN. HSE06 relaxed the lowest of them and further starts, with the charge 0, −1 or −2. Each charge's lowest state was then solved again, in every functional, with a free spin and a search for lower electronic states. A charge counts only if it stays at the defect. Its periodic images are removed by this study's own solution of Komsa and Pasquarello's model, with a Gaussian charge and a fitted dipole between layers of calculated permittivity, lined up at the far atoms. As a check, HSE06 relaxed each state again in a cell of twice the area, without that search. A layer's band edges are calculated apart, in the same functional on a k-mesh, and lined up by the potential at its inner atoms. They are the bulk material's, and lack a thin layer's confinement, though a monolayer's are those of the lone sheet. A crystal's have r²SCAN's shift from spin–orbit coupling, which nothing else has, and a glass's lie in the tails of its bands. No energy has vibrations or temperature.", "known_errors": "Against 10 measured levels of dangling bonds at Si and SiC under SiO₂, HSE06 was 0.58 eV off on average (28% of the gap). That failed our check, as it did no better between like cases than predicting no change. On Si its +1/0 levels were on average 0.31 eV too low (28%), and its 0/−1 levels 0.13 eV too high (12%). On SiC those of a C adatom over a second-layer C, which may not be the measured centre, were 2.01 eV too high (62%). Against 46 measured levels of main-group defects in bulk crystals, placed in the middle of such stacks' channels, HSE06 gave a value for 43, and was 0.13 eV off on average (7% of the gap). That missed our marks, but beat predicting no change between like cases. Against 24 measured levels of transition metals placed likewise, HSE06 was 0.18 eV off on average (13% of the gap). That passed our check. Against 9 measured levels in insulators, which are less surely assigned, HSE06 gave a value for 7, and was 0.54 eV off on average (8% of the insulator's calculated gap), mostly too low. That missed our marks, but beat predicting no change between like cases. Against 36 measured valence offsets at insulators, HSE06 was 0.73 eV off on average (36% of their size), mostly too low. That missed our marks, but beat predicting no change between like cases. HSE06's isotropic hyperfine couplings were a median of 22% from 9 measured ones. That missed our marks, but beat predicting no change between like cases. This stack's HSE06 barrier for holes from amorphous InGaZnO₄ into amorphous SiO₂, as a mean over its interfaces, is 0.48 eV (30%) under one laboratory's measurement. A 4×4 k-mesh moved r²SCAN's formation energies of seven defects by up to 0.03 eV (about 1%) in a stack on Si that is 12 Å wide, and a Si vacancy's by 0.18 eV (about 5%) in one of 11 Å. The search for forms had one round unless the method says two, and it can miss a lower one, above all in a glass. After one round, a harder search put some charge over 0.1 eV lower in r²SCAN in 18 of 70 random defects, by 0.55 eV on average (19% of those formation energies) and up to 1.3. After two, a third round did so in 8 of 50 others, by 0.47 eV on average (23% of those formation energies) and up to 1.0. A state with fewer than two unpaired electrons had our DFT code's light search for lower electronic states, and its standard one lowered none of 180 such states. In 139 defects, VASP's r²SCAN levels on the same structures differed by 0.02 eV on average (0.8% of the first layer's HSE06 gap).", "notes": ["In HSE06 these atoms have left their sites in the clean stack, by up to 1.9 Å: in charge −1 and −2, In21. The energies and levels of such a charge include that rearrangement.", "In charge −2 the atoms ended in different forms in HSE06 and r²SCAN, so part of their difference is one of structure.", "A cell of twice the area moves HSE06's energy of charge −2 by +0.18 eV, so the values aren't converged to better than that.", "The defect may have further levels in its own layer's wider gap, since a charge whose orbital lies in the bands of amorphous InGaZnO₄ can't be kept on it here."], "conventions": "Edges, levels and orbitals count from each functional's own valence edge of amorphous InGaZnO₄, where that layer comes nearest to the defect. A formation energy has the Fermi level there, and exchanges atoms with hcp Zn and Si. A solid element has its r²SCAN structure, a dense k-mesh, and no spin unless it's Cr, Mn, Fe, Co or Ni. A hybrid's energy for a metal is a doubtful zero, as the program often warned there of an unstable state, and its search lowered Co and Ni by 0.1 to 0.3 eV an atom. Atoms keep their numbers in the clean stack. The near atoms' places count from the defect's centre, with z across the layers. Each is at its periodic image nearest that, so a bond may cross the cell's edge. An IAO charge is an atom's charge in our DFT code's intrinsic atomic orbitals. A distortion includes any shift of whole layers against each other, which so small a cell can exaggerate.", "the_site_in_the_clean_stack_in_HSE06": {"atoms": [{"atom": "Si161", "bonds_angstrom": ["O 1.614", "O 1.623", "O 1.651", "O 1.651"], "bond_angles_degrees": [102.1, 103.3, 104.1, 108.2, 117.6, 122.3], "iao_charge": 1.76}]}, "band_edges_eV": {"HSE06": {"amorphous InGaZnO₄": {"valence": 0.0, "conduction": 2.62}, "amorphous SiO₂": {"valence": -0.78, "conduction": 6.69}}, "HISS": {"amorphous InGaZnO₄": {"valence": 0.0, "conduction": 3.55}, "amorphous SiO₂": {"valence": -0.93, "conduction": 7.62}}, "TASK": {"amorphous InGaZnO₄": {"valence": 0.0, "conduction": 2.47}, "amorphous SiO₂": {"valence": -0.99, "conduction": 7.51}}, "r²SCAN": {"amorphous InGaZnO₄": {"valence": 0.0, "conduction": 1.51}, "amorphous SiO₂": {"valence": -0.76, "conduction": 5.61}}}, "lowest held charges as the Fermi level rises through the gap of amorphous InGaZnO₄": {"HSE06": ["−1", "−2"], "HISS": ["−1", "−2"], "TASK": ["−1", "−2"], "r²SCAN": ["−2"]}, "charge_transition_levels": [{"charges": "−1/−2", "eV": {"HSE06": 1.13, "HISS": 1.68, "TASK": 0.2}, "against amorphous InGaZnO₄": {"in the gap": ["HSE06", "HISS", "TASK"]}, "in_HSE06": {"both_charges_can_be_the_lowest": true, "note": "The two charges differ in their bonds, so the distortion and any relaxation energy include that rebonding, which may have a barrier.", "from the edges of amorphous InGaZnO₄, eV": {"over_valence": 1.13, "under_conduction": 1.5}, "from the edges of amorphous SiO₂, eV": {"over_valence": 1.91, "under_conduction": 5.56}, "at the fixed atoms of charge −1": {"vertical_level_eV": 2.67, "relaxation_energy_eV": 1.54}, "at the fixed atoms of charge −2": {"vertical_level_eV": 0.26, "relaxation_energy_eV": 0.87}, "eV in a cell of twice the area": 1.26}}], "charge_states": [{"charge": "−1", "formation_energy_eV": {"HSE06": 8.59, "HISS": 9.26}, "in_HSE06": {"net_spin_moment_mu_B": 1, "atoms": [{"atom": "Zn246", "bonds_angstrom": {"O201": 1.864, "O101": 1.973, "O223": 2.042, "O100": 2.067}, "bond_angles_degrees": [84.5, 86.7, 101.1, 110.0, 115.5, 152.7], "iao_charge": 1.53}, {"atom": "O137", "bonds_angstrom": {"Zn47": 1.926, "Zn42": 1.971}, "bond_angles_degrees": [126.1], "iao_charge": -0.74, "iao_charge_in_the_clean_stack": -1.13}, {"atom": "In21", "bonds_angstrom": {"O74": 1.997, "O101": 2.123, "O223": 2.183, "O217": 2.2, "O219": 2.35, "O231": 2.425}, "iao_charge": 1.25, "iao_charge_in_the_clean_stack": 1.26}, {"atom": "O178", "bonds_angstrom": {"Ga16": 1.87, "Ga10": 1.879, "In37": 2.115}, "bond_angles_degrees": [116.0, 120.5, 121.4], "iao_charge": -0.8, "iao_charge_in_the_clean_stack": -0.78}, {"atom": "O225", "bonds_angstrom": {"Ga2": 1.832, "Zn51": 1.948, "In35": 2.08}, "bond_angles_degrees": [108.6, 118.6, 127.6], "iao_charge": -0.95, "iao_charge_in_the_clean_stack": -0.88}], "new_bonds_angstrom": {"In21–O101": 2.12, "In21–O219": 2.35, "In21–O223": 2.18, "In31–O227": 2.43, "O100–Zn246": 2.07, "O101–Zn246": 1.97, "O201–Zn246": 1.86, "O223–Zn246": 2.04}, "broken_bonds_angstrom": {"In21–O178": 3.46, "In21–O225": 4.1}, "largest_move_of_a_host_atom_angstrom": {"within 5 Å": 1.92, "beyond": 0.38}, "hirshfeld_spins": {"O137": 0.87}, "hyperfine_couplings_MHz": [{"atom": "O137", "isotope": "O-17", "isotropic": -52.9, "principal_values": [-324.0, 81.0, 84.3]}, {"atom": "Zn47", "isotope": "Zn-67", "isotropic": -33.4, "principal_values": [-36.6, -33.1, -30.5]}, {"atom": "Zn42", "isotope": "Zn-67", "isotropic": -26.1, "principal_values": [-29.3, -24.8, -24.2]}, {"atom": "O101", "isotope": "O-17", "isotropic": -5.3, "principal_values": [-16.2, 0.1, 0.3]}], "localised_orbitals": [{"eV": 2.11, "spin": "down", "filling": 0.0, "share_on_the_near_atoms": 0.89, "largest_shares": {"O137": 0.8}}], "included_correction_for_periodic_images_eV": 0.02, "near_atoms_angstrom": {"Zn246": [0.0, 0.0, 0.0], "O201": [-0.39, -1.28, -1.3], "O101": [0.6, 0.55, 1.8], "O223": [-1.87, 0.42, 0.71], "O100": [0.9, 1.73, -0.69], "O137": [0.76, -2.18, 1.08], "Si173": [-1.55, -1.07, -2.34], "In21": [-1.17, 1.52, 2.46], "Si148": [-3.17, 0.24, -0.2], "O199": [-2.75, -0.11, -1.72], "In31": [1.88, 2.35, 1.21], "Si162": [1.51, 2.09, -2.14], "O217": [0.01, 3.24, 1.76], "Zn42": [2.72, -2.37, 1.15], "O114": [0.56, 1.69, -3.37], "In39": [1.42, -0.18, 3.6], "O124": [3.62, 1.39, 0.3], "Zn47": [-0.53, -3.31, 1.97], "O219": [-2.58, 0.02, 3.59], "O74": [-2.83, 2.62, 2.59], "O231": [0.14, 1.49, 4.5], "Ga2": [1.8, 2.5, 4.7], "In37": [-3.8, 1.76, 4.21], "O225": [1.17, 4.21, 4.49], "Ga10": [-0.88, 1.62, 6.11], "In35": [1.89, -5.32, 3.2], "O178": [-2.37, 2.61, 5.52], "Zn51": [0.29, 5.08, 5.99], "Ga16": [-2.9, 4.16, 6.41]}}, "change of HSE06's formation energy in a cell of twice the area, eV": 0.05}, {"charge": "−2", "formation_energy_eV": {"HSE06": 9.72, "HISS": 10.94, "r²SCAN": 8.18}, "in_HSE06": {"net_spin_moment_mu_B": 0, "atoms": [{"atom": "Zn246", "bonds_angstrom": {"O201": 1.862, "O101": 1.967, "O137": 1.986, "O223": 2.097}, "bond_angles_degrees": [83.4, 89.1, 99.8, 101.2, 123.4, 165.1], "iao_charge": 1.52}, {"atom": "In21", "bonds_angstrom": {"O74": 1.991, "O101": 2.092, "O217": 2.192, "O223": 2.207, "O219": 2.392, "O231": 2.424}, "iao_charge": 1.26, "iao_charge_in_the_clean_stack": 1.26}, {"atom": "O178", "bonds_angstrom": {"Ga16": 1.866, "Ga10": 1.882, "In37": 2.122}, "bond_angles_degrees": [116.6, 120.4, 121.3], "iao_charge": -0.8, "iao_charge_in_the_clean_stack": -0.78}, {"atom": "O225", "bonds_angstrom": {"Ga2": 1.839, "Zn51": 1.945, "In35": 2.09}, "bond_angles_degrees": [108.6, 119.4, 127.2], "iao_charge": -0.95, "iao_charge_in_the_clean_stack": -0.88}], "new_bonds_angstrom": {"In21–O101": 2.09, "In21–O219": 2.39, "In21–O223": 2.21, "In26–O236": 2.41, "O101–Zn246": 1.97, "O137–Zn246": 1.99, "O201–Zn246": 1.86, "O223–Zn246": 2.1}, "broken_bonds_angstrom": {"In21–O178": 3.48, "In21–O225": 4.09}, "largest_move_of_a_host_atom_angstrom": {"within 5 Å": 1.92, "beyond": 0.38}, "included_correction_for_periodic_images_eV": 0.17, "near_atoms_angstrom": {"Zn246": [-0.04, -0.56, 0.33], "O201": [-0.38, -1.32, -1.33], "O101": [0.58, 0.58, 1.81], "O223": [-1.91, 0.23, 0.81], "O100": [0.95, 1.82, -0.72], "O137": [0.76, -2.13, 1.26], "Si173": [-1.55, -1.05, -2.34], "In21": [-1.17, 1.53, 2.44], "In31": [1.84, 2.29, 1.15], "Si148": [-3.17, 0.19, -0.17], "O199": [-2.75, -0.12, -1.69], "Si162": [1.55, 2.15, -2.15], "O217": [0.0, 3.24, 1.71], "Zn42": [2.6, -2.41, 1.14], "In39": [1.39, -0.23, 3.55], "O114": [0.61, 1.74, -3.39], "O124": [3.66, 1.39, 0.28], "O219": [-2.59, 0.03, 3.64], "O74": [-2.83, 2.62, 2.59], "O231": [0.12, 1.49, 4.49], "Ga2": [1.8, 2.48, 4.67], "In37": [-3.81, 1.75, 4.2], "O225": [1.17, 4.2, 4.48], "Ga10": [-0.89, 1.62, 6.1], "In35": [1.9, -5.32, 3.2], "O178": [-2.39, 2.6, 5.52], "Zn51": [0.29, 5.06, 5.99], "Ga16": [-2.9, 4.16, 6.41]}}, "change of HSE06's formation energy in a cell of twice the area, eV": 0.18, "higher_forms_without_the_electronic_search": {"r²SCAN": [{"eV_higher": 1.23, "net_spin_moment_mu_B": 0, "new_bonds_angstrom": {"In21–O101": 2.3, "In26–O236": 2.37, "In31–O227": 2.4, "Zn41–O223": 1.94, "O101–Zn246": 1.91, "O137–Zn246": 2.0, "Si148–O201": 1.89, "O201–Zn246": 1.95, "O223–Zn246": 1.99}}]}}], "to_add_to_HSE06's_formation_energies_eV": {"with Si from amorphous SiO₂ that is in equilibrium with the element O": -8.58}, "charges_tried_and_not_held": {"HSE06": {"0": "the charge or a change of bonds went elsewhere in the stack"}, "r²SCAN": {"0": "a hole lay in the stack's own filled states, wholly or in part", "−1": "a hole lay in the stack's own filled states, wholly or in part"}}, "agreement_of_the_functionals": {"formation_energies_of_one_sign": "2 of 2"}, "run_times": ["r²SCAN relaxation in our DFT code, 13 runs (245 atoms): 64 to 950 s each on 16 vCPUs (AMD EPYC, AMD EPYC 9755, Intel Xeon).", "search of the defect's forms with the learned potential PET-MAD, 2 runs (245 atoms): 218 to 317 s each on 16 vCPUs (AMD EPYC).", "r²SCAN single point with a search for lower states in our DFT code, 2 runs (245 atoms): 119 to 183 s each on 16 vCPUs (AMD EPYC).", "r²SCAN rough single points on the proposed forms in our DFT code, 4 runs (245 atoms): 115 to 231 s each on 16 vCPUs (AMD EPYC, Intel Xeon, Intel Xeon 6975P-C).", "relaxations with a learned potential, and not DFT, 2 runs (245 atoms): 4 to 17 s each on one shared H100.", "HSE06 relaxation in our DFT code, 3 runs (245 atoms): 499 to 3,597 s each on 16 vCPUs (AMD EPYC).", "HSE06 single point with a search for lower states in our DFT code (245 atoms): 36 s on one H200.", "HSE06 relaxation in our DFT code, 2 runs (245 atoms): 1,452 to 3,881 s each on 32 vCPUs (AMD EPYC 9755).", "HSE06 single point with a search for lower states in our DFT code, 4 runs (245 atoms): 38 to 119 s each on one H100.", "HISS single point with a search for lower states in our DFT code, 2 runs (245 atoms): 65 to 85 s each on one H100.", "HISS single point with a search for lower states in our DFT code (245 atoms): 61 s on one H200.", "TASK single point with a search for lower states in our DFT code, 2 runs (245 atoms): 13 to 22 s each on one H100.", "TASK single point with a search for lower states in our DFT code (245 atoms): 170 s on 16 vCPUs (AMD EPYC).", "r²SCAN relaxation in our DFT code (245 atoms): 25 s on one H100.", "HSE06 relaxation in our DFT code (490 atoms): 28 s on one H200.", "HSE06 relaxation in our DFT code, 2 runs (490 atoms): 50 to 199 s each on one H100."]}